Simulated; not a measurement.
{"property": "formation energy and charge levels of a defect in a 2D semiconductor or insulator", "host": "monolayer HfSe₂ (1T)", "formula": "HfSe2", "defect": "N on a site of Se", "symbol": "N_Se", "series": ["Atoms on a site of Se, in monolayer HfSe₂, with what is put in changing", "Monolayers with N on the site of an anion, with the host changing"], "method": "Plane-wave PAW DFT in our DFT code, on a free-standing monolayer that repeats only in its plane, with no symmetry and no vibrations. r²SCAN+rVV10 made 60 rough relaxations in a cell of 36 sites at one k-point, from different sites, remade bonds, random moves and net spins, and from the lowest neutral shapes among 120 relaxations in the learned potential PET-MAD and in another. r²SCAN+rVV10 relaxed the lowest few at each charge in the main cell of 108 sites at Γ, and HSE06, which has no dispersion here, relaxed the lowest few of those, and each charge's shape at the next. r²SCAN+rVV10 also tried HSE06's lowest. rev-vdW-DF2 relaxed only r²SCAN+rVV10's lowest, or failing that HSE06's. Each of these three functionals has its own lattice, which is held. Forces were brought under 0.025 eV/Å. The charges from −2 to +2 were tried. The screened hybrid is a single point on HSE06's structure. It is r²SCAN with a share of exact exchange that follows the sheet's calculated screening, from 8% at short range to 100% at long range. Spin–orbit coupling is only in the values that name it, which are single points with any moment along the normal. Each listed charge's lowest state in the main cell was tested by our DFT code's search for lower electronic states. A charged cell is corrected to a lone defect by our own form of the dielectric-slab correction (after Komsa and others, Phys. Rev. X 4, 031044), with r²SCAN+rVV10's static polarisabilities and the far atoms' potentials.", "lab_check_and_known_error": "This kind missed its lab check for levels, sites and ionisation energies, and passed it for the type of doping. The levels were measured by tunnelling in Mo and W dichalcogenides on substrates, while these sheets are free, and are themselves uncertain by 0.1 to 0.35 eV. With spin–orbit shifts added, HSE06's one-electron levels missed 21 measured depths by 0.30 eV on average (14% of the gap, against a mark of 10%), mostly by being shallower, and ordered 87% of clearly different pairs rightly. Its charge transition levels missed 12 by 0.29 eV (15%), the screened hybrid's by 0.27 (14%), and both ordered only 55% rightly. HSE06 had the measured type of doping in 24 of 26 cases, and the site, shape or spin in 10 of 14, some of them measured on thicker crystals, and two hosts' ionisation energies missed by 3% on average. Before doubtful measurements were set aside those were 25 of 29, 10 of 15 and, for three hosts, 6%. No formation energy was checked against a measurement. In r²SCAN+rVV10, and mostly in Mo and W dichalcogenides, a cell about twice as large moved formation energies and levels by 0.02 eV on average (under 1% of the mean energy or gap), though a shallow carrier's can move by 0.2. In that functional VASP repeated 49 formation energies to 0.02 eV on average (0.7% of their mean size), and 99 levels to under 0.01 eV (0.3% of the gap). In 59 cases from across this kind, a search with three times the starts found an HSE06 state that was over 0.1 eV lower (4% of a typical gap) at 10 of 195 charges, by up to 0.85 eV, though at none in a Mo or W dichalcogenide.", "definitions": "A defect counts as named while its guests stay near their sites and no other atom leaves its own by most of a bond. Other defects of the same atoms, such as swaps, weren't searched in full. Charge transition levels are thermodynamic, between the lowest shapes and spins found at each charge, and include the weakly screened energy of charging a sheet in vacuum. Of the band gaps, only the screened hybrid's and G₀W₀'s have that energy too, so a level just beyond another method's edge (a negative depth) can be inside a free sheet's gap. The screened hybrid's depths can be a few tenths of an eV too large, as its gap is mostly wider than G₀W₀'s and lacks spin–orbit coupling. A substrate or a dielectric would narrow the gap, and make donors and acceptors shallower. A carrier spreads over the cell if its mean weight on the outer half of the atoms is over 60% of that on all. A charge that is only such a carrier isn't counted, and a method that doesn't hold a charge has no value for its levels. A defect that is positive at mid-gap acts as a donor, and one that is negative as an acceptor, while a neutral one may still be a deep trap. There two charges are given where a level lies within 0.1 eV, and a neutral defect's spread carrier counts as given up. The screening length is 2π times the in-plane polarisability. One-electron levels are Kohn–Sham eigenvalues above that method's valence band, aligned by the far atoms with no charge correction. They're among the ten bands on either side of the last filled one, less those that spread over the cell. Without spin or spin–orbit coupling each holds two electrons. HSE06's solid reservoirs have r²SCAN+rVV10's cells, which are scaled to its own minimum unless they hold layers, chains or molecules. In a limit that is rich in one of the host's elements, the monolayer sets the other's, and no further compound is considered. A method in which the monolayer is unstable against its elements has no such limits. Heights count from the bent sheet, and nearest atoms are in Å from the defect's middle, with z along the normal. Moments are Hirshfeld's. A small v is a vacancy.", "notes": ["At the charge +2, r²SCAN+rVV10 didn't hold a further hole at the defect.", "In r²SCAN+rVV10 the level to the charge +1 lies well inside the valence band, and isn't listed.", "At the charge -2, r²SCAN+rVV10 didn't hold a further electron at the defect."], "host_values": {"lattice_constants_Å": {"HSE06": [3.771], "r²SCAN+rVV10": [3.755], "rev-vdW-DF2": [3.75]}, "bonds_in_HSE06_Å": {"Hf–Se": [2.68]}, "band_gap_eV": {"HSE06": 1.36, "screened hybrid": 2.06, "r²SCAN+rVV10": 0.95, "rev-vdW-DF2": 0.57, "r²SCAN+rVV10 with spin–orbit coupling": 0.78, "G₀W₀ from r²SCAN, on HSE06's structure": 2.03}, "valence_band_from_the_vacuum_eV": {"HSE06": -6.14, "screened hybrid": -6.49, "r²SCAN+rVV10": -5.9, "rev-vdW-DF2": -5.69, "r²SCAN+rVV10 with spin–orbit coupling": -5.71}, "static_screening_length_in_r²SCAN+rVV10_Å": 133.8, "formation_energy_eV_per_formula_unit": {"HSE06": -4.65, "r²SCAN+rVV10": -4.4, "rev-vdW-DF2": -3.82}}, "formation_energy_when_neutral_eV": {"caution": "Some of these results are doubtful; see the notes after them.", "from N₂ gas and solid Se (P3_121)": {"HSE06": 1.07, "r²SCAN+rVV10": 0.54, "rev-vdW-DF2": 0.17}, "on the two limits": "They are lower bounds, since a guest's own compounds with the host's elements may form first, which can raise them by several eV.", "Hf-rich, with N from N₂ gas": {"HSE06": -1.25, "r²SCAN+rVV10": -1.66, "rev-vdW-DF2": -1.75}, "Se-rich, with N from N₂ gas": {"HSE06": 1.07, "r²SCAN+rVV10": 0.54, "rev-vdW-DF2": 0.17}, "notes_on_the_results": {"caution": ["A carrier spreads over the cell, so this value depends on the cell's size. In r²SCAN+rVV10 it moves by +0.28 eV from Γ to the zone's boundary."]}}, "charge_with_the_Fermi_level_at_mid_gap": {"HSE06": "-1", "screened hybrid": "-1", "r²SCAN+rVV10": "-1", "rev-vdW-DF2": "-1"}, "charges_stable_within_the_gap": {"HSE06": [0, -1], "screened hybrid": [0, -1]}, "charge_transition_levels": [{"transition": "(0/-1)", "caution": "Some of these results are doubtful; see the notes after them.", "from_the_vacuum_eV": {"HSE06": -5.95, "screened hybrid": -5.98, "r²SCAN+rVV10": -5.74, "rev-vdW-DF2": -5.54, "r²SCAN+rVV10 with spin–orbit coupling": -5.56}, "above_the_valence_band_eV": {"HSE06": 0.19, "screened hybrid": 0.52, "r²SCAN+rVV10": 0.16, "rev-vdW-DF2": 0.16, "r²SCAN+rVV10 with spin–orbit coupling": 0.15}, "below_the_conduction_band_eV": {"HSE06": 1.17, "screened hybrid": 1.54, "r²SCAN+rVV10": 0.79, "rev-vdW-DF2": 0.41, "r²SCAN+rVV10 with spin–orbit coupling": 0.63}, "notes_on_the_results": {"caution": ["A carrier spreads over the cell, so this is a shallow, band-like level whose depth is mostly set by the cell's size, above all in the screened hybrid. In r²SCAN+rVV10 it moves by -0.21 eV from Γ to the zone's boundary."]}}], "agreement_of_the_methods": "HSE06, r²SCAN+rVV10 and rev-vdW-DF2 agree on the sign of the formation energy from the elements, and span 0.90 eV, or 84% of the largest. HSE06, screened hybrid, r²SCAN+rVV10 and rev-vdW-DF2 agree on its charge at mid-gap. From the vacuum, the 4 functionals' (0/-1) levels span 0.44 eV, or 32% of HSE06's gap.", "states": [{"charge": 0, "method": "HSE06", "net_spin_μB": 1, "structure": "One N lies 0.92 Å inwards from a site of Se, with 3 Hf at 2.04 Å. Of the host's atoms, these have drawn together: Hf–Hf from 3.77 to 3.35 Å (×3).", "Bader_charges_e": ["N -1.67"], "holes_spread_over_the_cell": 1, "one_electron_levels_in_the_gap_eV": {"HSE06": [], "r²SCAN+rVV10 with spin–orbit coupling": []}, "nearest_atoms": ["N 0.00 0.00 0.55", "Hf 1.67 0.97 -0.09", "Hf 0.00 -1.94 -0.09", "Hf -1.68 0.97 -0.09", "Se 0.00 2.27 -1.74", "Se -1.97 -1.14 -1.74", "Se 1.96 -1.13 -1.74", "Se -1.85 3.19 1.47", "Se 1.84 -3.20 1.47", "Se 3.69 0.01 1.47", "Se -3.69 0.00 1.47", "Se 1.85 3.19 1.47", "Se -1.84 -3.20 1.47"]}, {"charge": -1, "method": "HSE06", "net_spin_μB": 0, "structure": "One N lies 0.92 Å inwards from a site of Se, with 3 Hf at 2.04 Å. Of the host's atoms, these have drawn together: Hf–Hf from 3.77 to 3.35 Å (×3).", "Bader_charges_e": ["N -1.67"], "one_electron_levels_in_the_gap_eV": {"HSE06": [], "r²SCAN+rVV10 with spin–orbit coupling": []}, "charge_correction_eV": 0.44, "nearest_atoms": ["N 0.00 0.00 0.53", "Hf 0.00 -1.93 -0.11", "Hf -1.68 0.97 -0.11", "Hf 1.68 0.97 -0.11", "Se 0.00 2.27 -1.75", "Se -1.97 -1.14 -1.75", "Se 1.97 -1.14 -1.75", "Se -1.85 3.19 1.46", "Se 1.84 -3.19 1.46", "Se 3.68 0.00 1.46", "Se 1.85 3.19 1.46", "Se -1.84 -3.19 1.46", "Se -3.68 0.00 1.46"]}], "run_times": ["r²SCAN+rVV10 single point in our DFT code (36 atoms): 17 s on 4 vCPUs (AMD EPYC).", "r²SCAN+rVV10 rough relaxations of the search, up to eight in turn, in our DFT code, 14 runs (36 atoms): 82 to 1,076 s each on 4 vCPUs (AMD EPYC, Intel Xeon).", "relaxations with a learned potential, and not DFT (36 atoms): 8 s on one shared H100.", "relaxations with the learned potential PET-MAD, and not DFT (36 atoms): 72 s on 16 vCPUs (AMD EPYC).", "r²SCAN+rVV10 single point in our DFT code, 4 runs (108 atoms): 94 to 165 s each on 16 vCPUs (AMD EPYC).", "r²SCAN+rVV10 relaxation in our DFT code, 9 runs (108 atoms): 138 to 1,687 s each on 16 vCPUs (AMD EPYC, AMD EPYC 9755, Intel Xeon).", "HSE06 single point in our DFT code (108 atoms): 19 s on one H100.", "HSE06 relaxation in our DFT code, 3 runs (108 atoms): 33 to 39 s each on one H200.", "HSE06 search for a lower electronic state in our DFT code (108 atoms): 133 s on one H100.", "r²SCAN+rVV10 search for a lower electronic state in our DFT code (108 atoms): 484 s on 16 vCPUs (AMD EPYC).", "screened hybrid single point in our DFT code (108 atoms): 45 s on one H200.", "screened hybrid single point with a search for a lower electronic state in our DFT code, 2 runs (108 atoms): 76 to 319 s each on one H200.", "rev-vdW-DF2 single point in our DFT code (108 atoms): 130 s on 16 vCPUs (AMD EPYC).", "rev-vdW-DF2 relaxation with a search for a lower electronic state in our DFT code, 2 runs (108 atoms): 176 to 374 s each on 16 vCPUs (AMD EPYC).", "r²SCAN+rVV10 spin–orbit single point in our DFT code (108 atoms): 25 s on one H200.", "r²SCAN+rVV10 spin–orbit single point with a search for a lower electronic state in our DFT code, 2 runs (108 atoms): 36 to 70 s each on one H200.", "HSE06 search for a lower electronic state in our DFT code (108 atoms): 91 s on one H200.", "r²SCAN+rVV10 search for a lower electronic state in our DFT code, in which at least one calculation stopped for want of memory (108 atoms): 293 s on 16 vCPUs (AMD EPYC).", "r²SCAN+rVV10 search for a lower electronic state in our DFT code (108 atoms): 21 s on one H200."]}